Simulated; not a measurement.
{"formula": "Ce2MgGe2", "space_group": "P4/mbm", "property": "a calculation that gave no result", "of": {"calculation": "magnetocrystalline anisotropy", "settings": {"functional": "r2SCAN", "self-consistent": false}}, "method": {"name": "magnetocrystalline anisotropy, for the crystal as relaxed in r²SCAN", "program": "dft"}, "notes": ["The remaining notes are on the crystal's structure and ground state.", "One compound that might be among its lowest competing phases, Ce₄MgGe₄ (structure by analogy, space group Pnma, with 36 atoms in its primitive cell), went uncalculated, so the energy above the hull may be too low.", "r²SCAN leaves the 4f electron of trivalent Ce at the Fermi level, which can make an insulator a metal. A partly filled 4f shell has several states in r²SCAN, and a calculation can end in one that is up to 0.1 eV per atom above the lowest.", "r²SCAN can give a metal moments that are too large, or that the real one lacks, and can choose the wrong order."], "caution": "The crystal's structure or ground state is in some doubt; see the notes after the results.", "structure": {"cell": {"a": 7.493, "c": 4.439}, "sites": [["Ce", "4g", 0.1783, 0.6783, 0], ["Mg", "2b", 0, 0, 0.5], ["Ge", "4h", 0.3801, 0.8801, 0.5]], "relaxed_in": "r²SCAN", "starting_structure": "a measured one from the Crystallography Open Database"}, "ground_state": {"method": "r²SCAN", "program": "dft", "energy_above_hull_meV_per_atom": 0, "magnetic_order": "antiferromagnetic", "kind_of_order_is_decided_in_this_method": false}, "notes_on_the_results": {"notes": ["The anisotropy is not settled, since the spins' response to spin–orbit coupling could not be solved.", "The remaining notes are on the crystal's structure and ground state.", "The magnetic order is undecided, since the states that were compared may fill their orbitals differently."]}, "run_times": {"this_calculation": ["r²SCAN single point with force-theorem magnetic anisotropy, with its SCF unconverged (40 atoms, 48 k-points, spin-polarised): 16 min on 16 vCPUs (AMD EPYC).", "r²SCAN single point with force-theorem magnetic anisotropy, stopped by an error (40 atoms, 48 k-points, spin-polarised): 93 min on 32 vCPUs (AMD EPYC).", "Together these used 54 vCPU-hours."]}}